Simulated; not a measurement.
{"formula": "Mo3S4", "space_group": "R-3", "property": "orbital make-up of the electronic states", "method": {"name": "r²SCAN, with Löwdin's projections of the states", "program": "our DFT code", "known_error": "In our tests on 61 crystals, our DFT code and VASP agreed within 0.05 eV on a centre and 1 point on a share nine times in ten, but another choice of orbitals often changes a share by 10 to 60% of itself, and typically moves a centre by 0.1 eV, or by 0.3 for an early metal's d and 0.7 for a metal's p."}, "notes": ["Our DFT code projects the states on free atoms' orbitals, made orthogonal by Löwdin's method, and our own script averages over energy, so counts and shares are approximate.", "A shell's centre is the mean energy of the middle 80% of its filled states, over all its element's atoms, and its marks are the means around their 10% and 90% points. Its count includes its share of the bonds, so a formally empty shell has one too.", "Energies are from the Fermi level, and states are counted down to −17 eV. A shell may have gaps between its marks, so its centre is a mean and needn't be a level. Weight in a distant band can pull a mark far out, and the centre too.", "Densities of states are of both spins, and are converged to about 5%, except beside narrow peaks and in dips. Those at the Fermi level are averaged over about 0.1 eV, so beside a steep edge they take in its tail.", "The rest of the states lies in shells that aren't named, such as most elements' outer s, or in no orbital, as between the atoms. Most metals' empty p shells aren't projected on, so their neighbours' counts and shares take in part of that weight."], "caution": "The crystal's structure or ground state is in some doubt; see the notes after the results.", "values": {"filled_shells": {"Mo 4d": {"electrons_per_atom": 5.1, "centre_eV": -2.99, "lower_mark_eV": null, "upper_mark_eV": -0.5}, "S 3p": {"electrons_per_atom": 4.4, "centre_eV": -3.94, "lower_mark_eV": -6.0, "upper_mark_eV": -1.4}}, "states_at_the_fermi_level_per_eV_per_atom": 0.58, "mean_states_per_eV_per_atom_in_ranges_from_the_fermi_level": {"−1.5 to 0 eV": 0.67, "−0.3 to 0 eV": 0.73, "0 to 0.3 eV": 0.47, "0 to 1.5 eV": 0.24}, "shares_at_the_fermi_level_percent": {"Mo 4d": 70, "S 3p": 26, "the rest": 4}, "states_at_the_fermi_level_per_eV_per_atom_of_its_element": {"Mo 4d": 0.94, "S 3p": 0.26}}, "structure": {"cell": {"a": 9.243, "c": 10.956}, "sites": [["Mo", "18f", 0.0137, 0.1743, 0.3897], ["S", "6c", 0, 0, 0.2206], ["S", "18f", 0.019, 0.3785, 0.2476]], "relaxed_in": "r²SCAN", "starting_structure": "a measured one from the Crystallography Open Database"}, "ground_state": {"method": "r²SCAN", "program": "our DFT code", "energy_above_hull_meV_per_atom": 51, "magnetic_order": "none"}, "notes_on_the_results": {"notes": ["Part of Mo 4d lies far down, among the s bands, which pull its lower mark down to −7.5 eV, so that isn't given as a value.", "Within 1.5 eV of the Fermi level the density of states, per eV and atom and averaged over about 0.1 eV, is highest (0.86) at −0.25 eV. It stays above half of that from −0.47 to +0.18 eV. Unaveraged, it is under 0.002, as in a gap or a very light band, from about +0.82 to +1.32 eV.", "The remaining notes are on the crystal's structure and ground state.", "Only estimates put some other structures of this formula higher, so one may still be lower. They rest on stored DFT results in our DFT code's r²SCAN+rVV10, shifted by a fit to the scale of our DFT code's r²SCAN. Only the shift depends on structures that a learned potential relaxed."]}, "run_times": {"this_property": ["Our DFT code, r²SCAN single point with density of states (14 atoms, 6×6×6 k-mesh, 10×10×10 k-mesh for the density of states): 23 s on 16 vCPUs (AMD EPYC)."]}}